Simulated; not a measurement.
{"formula": "Sn2MoO6", "space_group": "P321", "property": "altermagnetism and spin splitting", "method": {"name": "r²SCAN+U (U = 2.7 eV on Mo)", "program": "dft", "known_error": "Its classing of a given order agreed with a second analysis for all 137 antiferromagnets in our tests, so it is as sure as the calculated order and structure."}, "notes": ["The values leave out spin–orbit coupling.", "The remaining notes are on the crystal's structure and ground state.", "The gap in r²SCAN+U may be too narrow, but a U on Mo or W can also open a gap in a crystal that is really a metal.", "r²SCAN+U can choose the wrong magnetic order, or give one to a crystal that really has none."], "structure": {"cell": {"a": 8.951, "c": 4.589}, "sites": [["Sn", "3e", 0.3575, 0, 0], ["Sn", "3f", 0.6921, 0, 0.5], ["Mo", "1a", 0, 0, 0], ["Mo", "2d", "1/3", "2/3", 0.496], ["O", "6g", 0.0998, 0.2216, 0.2317], ["O", "6g", 0.1127, 0.5729, 0.2588], ["O", "6g", 0.2173, 0.4452, 0.7332]], "relaxed_in": "r²SCAN+U (U = 2.7 eV on Mo)", "starting_structure": "a calculated one from the Alexandria database"}, "values": {"is_altermagnet": false, "largest_spin_moment_within_a_sphere_μB": 1.13}, "ground_state": {"method": "r²SCAN+U", "program": "dft", "energy_above_hull_meV_per_atom": 88, "magnetic_order": "antiferromagnetic"}, "notes_on_the_results": {"notes": ["In the calculated order, spins are opposed in all of the Mo1–Mo1 pairs at 4.59 Å and in all of the Mo2–Mo2 pairs at 4.59 Å. An element's sites are numbered as they come in the structure. The real crystal's pattern can be another.", "It isn't an altermagnet, since a translation takes one spin's atoms to the other's, which makes the two spins' bands the same at every k-point. None of the orders that were searched is one.", "The remaining notes are on the crystal's structure and ground state.", "Another structure of this formula, one from Alexandria in space group P4_2/mnm, lies 71 meV per atom below the crystal."]}}